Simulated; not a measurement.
{"formula": "YVSe4", "space_group": "P-1", "property": "electric field gradients and quadrupole couplings", "method": {"name": "r²SCAN+rVV10", "program": "dft", "known_error": "In our tests on 74 crystals, 83 quadrupole couplings of various elements lay typically 10% from the measured ones, and within 25% four times in five, though small ones can be far off."}, "notes": ["The gradients are for atoms at rest. Vzz is the tensor's principal value of largest size. A coupling is the size of eQVzz/h, for the isotope's tabulated quadrupole moment Q (Stone, IAEA, INDC(NDS)-0833, 2021). A site's number counts its element's sites in the structure's order.", "The remaining notes are on the crystal's structure and ground state.", "The gap in r²SCAN+rVV10 is typically 20 to 30% too narrow, by our tests."], "caution": "Some of these results are doubtful; see the notes after them.", "structure": {"cell": {"a": 6.688, "b": 6.987, "c": 7.163, "alpha": 85.69, "beta": 90.3, "gamma": 81.68}, "sites": [["Y", "2i", 0.2033, 0.1986, 0.0611], ["V", "2i", 0.2982, 0.7641, 0.8056], ["Se", "2i", 0.0749, 0.038, 0.7288], ["Se", "2i", 0.1039, 0.5242, 0.7706], ["Se", "2i", 0.4006, 0.7784, 0.1067], ["Se", "2i", 0.4362, 0.2524, 0.3828]], "relaxed_in": "r²SCAN+rVV10", "starting_structure": "a calculated one from the Open Quantum Materials Database"}, "values": {"sites": {"Y": {"Vzz_1e21_V_per_m2": 2.96, "asymmetry": 0.84}, "V": {"Vzz_1e21_V_per_m2": -2.57, "asymmetry": 0.49, "Vzz_axis": "towards a neighbouring Se", "isotope": "51V", "quadrupole_coupling_size_MHz": 3.23, "highest_NQR_line_MHz": 0.675}, "Se1": {"Vzz_1e21_V_per_m2": -3.16, "asymmetry": 0.56}, "Se2": {"Vzz_1e21_V_per_m2": -2.7, "asymmetry": 0.44}, "Se3": {"Vzz_1e21_V_per_m2": 2.88, "asymmetry": 0.9}, "Se4": {"Vzz_1e21_V_per_m2": -3.75, "asymmetry": 0.23}}}, "ground_state": {"method": "r²SCAN+rVV10", "program": "dft", "energy_above_hull_meV_per_atom": 119, "magnetic_order": "none"}, "notes_on_the_results": {"notes": ["By Löwdin's projections, V's d orbitals hold 3.76 electrons, and dxy + dx²−y² − (dxz + dyz)/2 − dz² is −0.13, with z along the axis of Vzz. These counts move charge from anions to cations, so they compare only between sites with like neighbours, and to about 0.03 electron. A positive imbalance makes Vzz more positive, but uneven p orbitals, which aren't counted, often outweigh it.", "Where the asymmetry is near 1, Vzz's sign and axis say little."]}, "run_times": {"this_property": ["r²SCAN+rVV10 single point with electric field gradients (12 atoms, 140 k-points): 21 s on 16 vCPUs (AMD EPYC).", "r²SCAN+rVV10 single point (12 atoms, 140 k-points): 28 s on 16 vCPUs (AMD EPYC).", "Together these used 13 vCPU-minutes."]}}